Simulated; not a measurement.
{"formula": "Ag2Zn3Al7", "space_group": "P2/m", "property": "orbital make-up of the electronic states", "method": {"name": "r²SCAN, with Löwdin's projections of the states", "program": "our DFT code", "known_error": "In our tests on 61 crystals, our DFT code and VASP agreed within 0.05 eV on a centre and 1 point on a share nine times in ten, but another choice of orbitals often changes a share by 10 to 60% of itself, and typically moves a centre by 0.1 eV, or by 0.3 for an early metal's d and 0.7 for a metal's p."}, "notes": ["Our DFT code projects the states on free atoms' orbitals, made orthogonal by Löwdin's method, and our own script averages over energy, so counts and shares are approximate.", "A shell's centre is the mean energy of the middle 80% of its filled states, over all its element's atoms, and its marks are the means around their 10% and 90% points. Its count includes its share of the bonds, so a formally empty shell has one too.", "In our tests against measurement (in arXiv:1505.05245 and arXiv:2007.11150), r²SCAN put the d states of Zn and Cd 1.6 to 3.2 eV too high.", "Energies are from the Fermi level, and states are counted down to −12 eV, or −17 for Zn 3d and Al 3p. A shell may have gaps between its marks, so its centre is a mean and needn't be a level. Weight in a distant band can pull a mark far out, and the centre too.", "Densities of states are of both spins, and are converged to about 5%, except beside narrow peaks and in dips. Those at the Fermi level are averaged over about 0.1 eV, so beside a steep edge they take in its tail."], "caution": "Some of these results are doubtful; see the notes after them.", "structure": {"cell": {"a": 4.733, "b": 2.854, "c": 14.801, "beta": 91.58}, "sites": [["Ag", "2m", 0.2789, 0, 0.7009], ["Zn", "1a", 0, 0, 0], ["Zn", "2n", 0.2534, 0.5, 0.5475], ["Al", "1e", 0.5, 0.5, 0], ["Al", "2m", 0.2355, 0, 0.3908], ["Al", "2m", 0.3425, 0, 0.1584], ["Al", "2n", 0.1454, 0.5, 0.8482]], "relaxed_in": "r²SCAN", "starting_structure": "a calculated one from the Alexandria database"}, "values": {"filled_shells": {"Ag 4d": {"electrons_per_atom": 9.8, "centre_eV": -5.82, "lower_mark_eV": -6.9, "upper_mark_eV": -4.6}, "Zn 3d": {"electrons_per_atom": 9.9, "centre_eV": -7.96, "lower_mark_eV": -8.3, "upper_mark_eV": -7.4}, "Al 3p": {"electrons_per_atom": 2.4, "centre_eV": -4.13, "lower_mark_eV": -8.5, "upper_mark_eV": -0.8}}, "states_at_the_fermi_level_per_eV_per_atom": 0.31, "mean_states_per_eV_per_atom_in_ranges_from_the_fermi_level": {"−1.5 to 0 eV": 0.33, "−0.3 to 0 eV": 0.33, "0 to 0.3 eV": 0.31, "0 to 1.5 eV": 0.33}, "shares_at_the_fermi_level_percent": {"Al 3p": 54, "Ag 4d": 3, "Zn 3d": 1, "the rest": 43}, "states_at_the_fermi_level_per_eV_per_atom_of_its_element": {"Ag 4d": 0.053, "Zn 3d": 0.011, "Al 3p": 0.29}}, "ground_state": {"method": "r²SCAN", "program": "our DFT code", "energy_above_hull_meV_per_atom": 110, "magnetic_order": "none"}, "notes_on_the_results": {"notes": ["Within 1.5 eV of the Fermi level the density of states, per eV and atom and averaged over about 0.1 eV, is highest (0.36) at the upper end of that range. Within 1.5 eV of the Fermi level it is lowest (0.30) at −0.45 eV.", "The rest of the states lies in shells that aren't named, such as most elements' outer s, or in no orbital, as between the atoms. At the Fermi level it is so large that the named shells are a poor description. Most metals' empty p shells aren't projected on, so their neighbours' counts and shares take in part of that weight."]}, "run_times": {"this_property": ["Our DFT code, r²SCAN single point with density of states (12 atoms, 288 k-points, 1,610-point k-mesh for the density of states): 22 s on 16 vCPUs (AMD EPYC)."]}}